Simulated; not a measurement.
{"formula": "Sc7Hf", "space_group": "Immm", "property": "orbital make-up of the electronic states", "method": {"name": "r²SCAN, with Löwdin's projections of the states", "program": "our DFT code", "known_error": "In our tests on 61 crystals, our DFT code and VASP agreed within 0.05 eV on a centre and 1 point on a share nine times in ten, but another choice of orbitals often changes a share by 10 to 60% of itself, and typically moves a centre by 0.1 eV, or by 0.3 for an early metal's d and 0.7 for a metal's p."}, "notes": ["Our DFT code projects the states on free atoms' orbitals, made orthogonal by Löwdin's method, and our own script averages over energy, so counts and shares are approximate.", "A shell's centre is the mean energy of the middle 80% of its filled states, over all its element's atoms, and its marks are the means around their 10% and 90% points. Its count includes its share of the bonds, so a formally empty shell has one too.", "Energies are from the Fermi level, and states are counted down to −17 eV. A shell may have gaps between its marks, so its centre is a mean and needn't be a level. Weight in a distant band can pull a mark far out, and the centre too.", "Densities of states are of both spins, and are converged to about 5%, except beside narrow peaks and in dips. Those at the Fermi level are averaged over about 0.1 eV, so beside a steep edge they take in its tail.", "The rest of the states lies in shells that aren't named, such as most elements' outer s, or in no orbital, as between the atoms. Most metals' empty p shells aren't projected on, so their neighbours' counts and shares take in part of that weight.", "The d shell of Sc is wide enough to take in part of the neighbours' states, so its weight in the filled states and at the Fermi level can be too high.", "These states are calculated without spin–orbit coupling, which would split Hf 5d.", "The remaining notes are on the crystal's structure and ground state.", "r²SCAN can give a metal moments that are too large, or that the real one lacks, and can choose the wrong order."], "structure": {"cell": {"a": 3.181, "b": 10.132, "c": 12.052}, "sites": [["Sc", "2a", 0, 0, 0], ["Sc", "4i", 0, 0, 0.2634], ["Sc", "8l", 0, 0.2602, 0.3736], ["Hf", "2d", 0.5, 0, 0.5]], "relaxed_in": "r²SCAN", "starting_structure": "a calculated one from the Alexandria database"}, "values": {"filled_shells": {"Sc 3d": {"electrons_per_atom": 1.9, "centre_eV": -0.95, "lower_mark_eV": -2.1, "upper_mark_eV": -0.2}, "Hf 5d": {"electrons_per_atom": 3.0, "centre_eV": -1.05, "lower_mark_eV": -2.2, "upper_mark_eV": -0.2}}, "states_at_the_fermi_level_per_eV_per_atom": 1.11, "mean_states_per_eV_per_atom_in_ranges_from_the_fermi_level": {"−1.5 to 0 eV": 1.21, "−0.3 to 0 eV": 1.03, "0 to 0.3 eV": 1.36, "0 to 1.5 eV": 1.46}, "shares_at_the_fermi_level_percent": {"Sc 3d": 71, "Hf 5d": 14, "the rest": 15}, "states_at_the_fermi_level_per_eV_per_atom_of_its_element": {"Sc 3d": 0.91, "Hf 5d": 1.21}}, "ground_state": {"method": "r²SCAN", "program": "our DFT code", "energy_above_hull_meV_per_atom": 79, "magnetic_order": "antiferromagnetic"}, "notes_on_the_results": {"notes": ["Within 1.5 eV of the Fermi level the density of states, per eV and atom and averaged over about 0.1 eV, is highest (1.96) at +1.35 eV. Within 1.5 eV of the Fermi level it is lowest (0.81) at the lower end of that range."]}, "run_times": {"this_property": ["Our DFT code, r²SCAN single point with density of states, 2 runs (16 atoms, 132 k-points, 882-point k-mesh for the density of states, spin-polarised): 3.7 to 7.8 min each on 16 vCPUs (Intel Xeon)."]}}